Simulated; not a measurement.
{"what": "The passage of one Sn atom through monolayer h-BN with a four-atom hole (one N and its three neighbours).", "series": ["Metals through monolayer h-BN with a four-atom hole (one N and its three neighbours) (the metal changes)", "Sn through openings in monolayer h-BN (the opening changes)"], "method": "Plane-wave PAW DFT in our DFT code, with a smooth cutoff about 510 eV, Gaussian smearing of 0.01 eV, a dipole correction and a search for lower electronic states at each minimum and top. Structures, and every value that names no other method, are from r²SCAN+rVV10 on Γ alone, at its own lattice constant. The values of HSE06+rVV10, rev-vdW-DF2, RPBE are single points at those structures, and not their own minima or saddles. HSE06's rVV10 has our DFT code's own fitted damping. RPBE has no dispersion. The periodic cell is neutral, with one guest, and the sheet free-standing, with no substrate, metal film or field. Energies are static, with no zero-point or thermal terms, and with collinear spin and no spin–orbit coupling.", "search": "The learned potential PET-MAD-S 1.6 proposed the structures: it dropped the atom on up to ten spots of each face (or of one, where they're alike) and put it at 16 random places in the sheet, all within 3.1 Å of the defect's middle. The minima and tops given here were then relaxed in r²SCAN+rVV10, with every atom free and the cell fixed, the tops by a climbing elastic band. The atom was also dropped into the widest channel in r²SCAN+rVV10 itself. The path is the lowest over all those hops, which may be joined through copies by symmetry. Hops that looked far lower than the highest weren't climbed. No path was tried on which the atom stays behind in place of one of the sheet's, so a lower route may exist.", "lab_check": "The barriers are unchecked, as we found no measured one for a metal's passage through a known opening. Against related measurements, mostly on supported sheets or bulk crystals, r²SCAN+rVV10 missed two of our marks. Taking a top under the free atom's energy plus 0.3 eV as passable, it gave 4 of 5 reported outcomes (3 of them inferred with DFT's help), but not the only one that was blocked, Au at bilayer silica. For K on graphene it gave a binding 46% (0.46 eV) stronger, and a height just over 7% lower, than those on graphite, against marks of 25% and 7%. It met our marks on 6 bond lengths in graphene's holes (1.2% off on average; 4 are EXAFS fits of N-doped carbon powders) and on adatoms' sites and magnetism (5 of 6 right, but not Co's site).", "known_errors": "The search can miss a lower path or minimum. A second one, with other random starts and twice the effort, moved 5 of 58 random cases' barriers by over 0.1 eV: one down by 0.4 eV (53%), and four up by 8 to 14%. Another learned potential led DFT to a barrier over 0.1 eV lower in 2 of 27 (by 4 to 5%), and to such a deeper minimum in 1 of 28 (by 7% of its binding). Cells about twice as large moved 10 barriers by 0.05 eV on average (1.5% of their mean, but 45% of the smallest), and their binding energies by up to 7%, though the cases that depend most on the k-mesh weren't among them. In 4 cases VASP, on the same structures, differed by up to 0.02 eV in the barrier (at most 8%) and up to 0.13 eV in the binding energy (29% of that one).", "definitions": "A minimum counts if the guest has pulled none of the sheet's atoms from its place and lies within 3.9 Å of the defect's axis, or else only where no other was found. A landing is the lowest such one that an atom dropped from that side relaxed into, which can lie within the sheet, or at which the proposed paths stopped at over 0.5 Å from the middle on that side, if the way from there has the same top. A barrier is the path's top over that landing, so it leaves out the energy to get away again afterwards. The binding energy is the free atom's and the empty sheet's, less that of the deepest minimum that counts, which needn't lie on the path. A height is over the sheet's middle plane, as that lies about the atom. The solid metal is β-Sn.", "empty_sheet": {"cell": "B33N35", "unstrained_lattice_constant_A": 2.499, "faces_are_alike": true, "widest_straight_channel_radius_to_the_nuclei_A": 2.3, "buckling_A": 0.0, "cell_moment_muB": {"r²SCAN+rVV10": 0.0, "HSE06+rVV10": 0.0, "rev-vdW-DF2": 0.0, "RPBE": 0.0}, "highest_filled_and_lowest_empty_level_from_the_upper_vacuum_eV": {"r²SCAN+rVV10": [-5.93, -3.62], "HSE06+rVV10": [-6.51, -3.04]}, "about": "This is the lowest form that was found from starts near the plain cut. One whose atoms have hopped to other sites could be lower.", "largest_move_as_the_opening_relaxed_A": 0.48}, "free_atom_moment_muB": {"r²SCAN+rVV10": 2.0, "HSE06+rVV10": 2.0, "rev-vdW-DF2": 2.0, "RPBE": 2.0}, "outcome": "From above the atom relaxes as far as it does from below, so no barrier was found on the way in. What holds it back is the depth of its minimum. In r²SCAN+rVV10 the opening holds the atom 6.7 eV more tightly than the perfect sheet does, so getting away costs more than passing.", "energies": {"barrier_from_above_eV": {"r²SCAN+rVV10": 0.0}, "binding_energy_eV": {"r²SCAN+rVV10": 7.29, "HSE06+rVV10": 7.25, "rev-vdW-DF2": 5.96, "RPBE": 4.92}, "deepest_minimum_over_the_solid_metal_eV": {"r²SCAN+rVV10": -3.9}, "deepest_minimum_over_an_adatom_on_the_perfect_sheet_eV": {"r²SCAN+rVV10": -6.73, "HSE06+rVV10": -6.72, "rev-vdW-DF2": -5.44, "RPBE": -4.88}}, "agreement": {"binding_energy": "The 4 functionals span 2.37 eV (33% of r²SCAN+rVV10's value), and agree on the sign."}, "landing_from_above": {"height_A": 0.0, "nearest_neighbours_A": {"N": [2.05, 2.05]}, "guest_hirshfeld_moment_muB": 0.01, "guest_bader_charge_e": 1.68, "largest_move_of_a_sheet_atom_A": 0.63, "cell_moment_muB": {"r²SCAN+rVV10": 0.0, "HSE06+rVV10": 0.0, "rev-vdW-DF2": 0.0, "RPBE": 0.0}, "highest_filled_and_lowest_empty_level_from_the_upper_vacuum_eV": {"r²SCAN+rVV10": [-5.98, -5.12], "HSE06+rVV10": [-6.53, -4.89]}}, "structures": {"about": "Cartesian positions in Å, from r²SCAN+rVV10, of the guest and of 24 of the sheet's atoms about its way.", "cell": [[14.996, 0.0, 0.0], [-7.498, 12.987, 0.0], [0.0, 0.0, 14.0]], "empty": ["B -2.51 2.80 0.00", "N -1.40 1.83 0.00", "N -2.48 4.26 0.00", "B 1.17 -3.57 0.00", "N 0.89 -2.13 0.00", "N 2.29 0.29 0.00", "B 0.00 2.41 0.00", "N 1.40 1.83 0.00", "N 0.00 4.07 0.00", "B 2.09 -1.20 0.00", "N 3.52 -2.03 0.00", "B 3.68 0.77 0.00", "B 2.51 2.80 0.00", "N 3.78 2.18 0.00", "N -4.93 0.02 0.00", "B -4.88 -1.41 0.00", "N -3.52 -2.03 0.00", "B -3.68 0.77 0.00", "N -2.29 0.29 0.00", "N -3.78 2.18 0.00", "B -1.17 -3.57 0.00", "N 0.00 -4.37 0.00", "B -2.09 -1.20 0.00", "N -0.89 -2.12 0.00"], "landing_from_above": ["Sn -0.56 0.31 0.00", "B -2.49 2.87 -0.18", "N -1.21 2.23 -0.33", "N -2.50 4.33 -0.21", "B 1.24 -3.60 -0.21", "N 1.35 -2.19 -0.39", "N 2.57 -0.07 0.38", "B 0.01 2.95 -0.32", "N 1.23 2.23 -0.30", "N 0.01 4.38 -0.28", "B 2.48 -1.43 0.00", "N 3.75 -2.17 0.00", "B 3.74 0.73 0.20", "B 2.49 2.86 -0.09", "N 3.74 2.16 0.08", "N -5.00 0.00 0.22", "B -5.02 -1.45 0.24", "N -3.79 -2.20 0.28", "B -3.73 0.72 0.20", "N -2.54 -0.07 0.35", "N -3.73 2.15 0.01", "B -1.23 -3.58 0.07", "N 0.00 -4.32 -0.09", "B -2.55 -1.48 0.32", "N -1.32 -2.17 0.28"]}, "run_times": ["relaxation with r²SCAN+rVV10 in our DFT code (2 atoms): 4 s on 8 vCPUs (AMD EPYC).", "starting structures, relaxed by the learned potential PET-MAD-S 1.6 (68 atoms): 63 s on 4 vCPUs (AMD EPYC).", "r²SCAN+rVV10 relaxations in our DFT code, with searches for lower electronic states, 23 runs (68 to 69 atoms): 26 to 478 s each on 16 vCPUs (AMD EPYC).", "a search for resting places and paths, by the learned potential PET-MAD-S 1.6 (69 atoms): 173 s on 8 vCPUs (Intel Xeon).", "single points in our DFT code, with searches for lower electronic states, by r²SCAN+rVV10, rev-vdW-DF2, RPBE, 3 runs (1 to 69 atoms): 54 to 323 s each on 16 vCPUs (AMD EPYC, Intel Xeon).", "HSE06+rVV10 single point in our DFT code, started from r²SCAN+rVV10's, with searches for lower electronic states, 3 runs (1 to 69 atoms): 16 to 29 s each on one H200.", "r²SCAN+rVV10 relaxation of the solid metal in our DFT code (2 atoms): 38 s on 8 vCPUs (AMD EPYC)."]}